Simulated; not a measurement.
{"formula": "Tl5GaCl8", "space_group": "F-43m", "property": "refractive index and optical absorption", "method": {"name": "r²SCAN+rVV10 by independent particles, moved to HSE06's gap, without excitons, local fields, phonons or spin–orbit coupling", "program": "dft", "known_error": "In our tests on 54 crystals with direct gaps over 1.2 eV, it missed the refractive index measured below the gap by 3% on average, while Abbe numbers were about a quarter too high, and absorption near the edge was often only half the measured."}, "notes": ["If p, d or f levels of Tl form a band edge, spin–orbit coupling mixes them, which can brighten a weak or forbidden transition, though not one that parity forbids.", "The onsets share the error of HSE06's gap. In our tests on ten halides of Tl or Pb, HSE06 without spin–orbit coupling missed the measured gap by 0.3 eV on average, either way.", "In our tests on five halides of Tl or Pb, HSE06's gap with the coupling was 0.4 to 1.0 eV narrower than the measured one.", "The remaining notes are on the crystal's structure and ground state.", "Without spin–orbit coupling, the gap in r²SCAN+rVV10 of a halide of Tl or Pb is typically about 10% too narrow.", "With spin–orbit coupling a gap in r²SCAN+rVV10 is usually too narrow, so it needn't be nearer the real one than the gap without."], "caution": "Some of these results are doubtful; see the notes after them.", "structure": {"cell": {"a": 12.463}, "sites": [["Tl", "4a", 0, 0, 0], ["Tl", "16e", 0.6226, 0.6226, 0.6226], ["Ga", "4c", 0.25, 0.25, 0.25], ["Cl", "16e", 0.3511, 0.3511, 0.3511], ["Cl", "16e", 0.8593, 0.8593, 0.8593]], "relaxed_in": "r²SCAN+rVV10", "starting_structure": "a calculated one from the Alexandria database"}, "values": {"refractive_index_at_long_wavelengths": 1.87, "electronic_permittivity": 3.51, "refractive_index_at_589_nm": 1.93, "abbe_number": 21, "onset_of_direct_absorption_at_1_per_μm_eV": 4.33, "onset_above_band_gap_eV": 0.09, "onset_of_direct_absorption_at_10_per_μm_eV": 4.63, "direct_absorption_at_589_nm_per_μm": 0, "efficiency_of_an_ideal_solar_cell_0.5_μm_thick_by_direct_absorption_percent": 0.0}, "ground_state": {"method": "r²SCAN+rVV10", "program": "dft", "energy_above_hull_meV_per_atom": 70, "magnetic_order": "none"}, "notes_on_the_results": {"notes": ["Every transition is moved up by 0.56 eV, which makes the least direct gap 4.33 eV, as in HSE06. The band gap in HSE06 is 4.24 eV, and without phonons nothing is absorbed between the two.", "The transition across r²SCAN+rVV10's least direct gap, at L, is weak: its Kane energy 2|p|²/m is 0.37 eV, as a mean over polarisations. The first transition at that point whose mean Kane energy is 1 eV or more lies 0.68 eV higher.", "Up to 11 eV, the mean ε₂, smoothed by 0.1 eV, has 7 peaks, of which the lowest in energy and the most prominent are 1.6 at 4.7 eV, 4.0 at 5.3 eV, 6.3 at 6.4 eV and 3.4 at 8.6 eV.", "Spin–orbit coupling, which is left out, narrows the least direct gap by 0.14 eV, and may move the onsets by as much."]}, "run_times": {"this_property": ["HSE06 single point with band energies (14 atoms, 16 k-points, bands at 2 k-points): 18 s on 16 vCPUs (Intel Xeon).", "r²SCAN+rVV10 single point with independent-particle optics (14 atoms, 4×4×4 k-mesh, 150 bands, k·p interpolation between the k-points): 57 s on 4 vCPUs (Intel Xeon).", "r²SCAN+rVV10 single point with independent-particle optics (14 atoms, 4×4×4 k-mesh, 1 k-point for the optics, 39 empty bands): 47 s on 4 vCPUs (Intel Xeon).", "Together these used 12 vCPU-minutes."]}}